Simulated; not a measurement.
{"material": "amorphous Si₀.₈Sm₀.₂O₁.₉ on GaN", "family": "amorphous insulators on GaN and silicon carbide", "design": {"channel": "GaN", "host": "Si", "guest": "Sm", "share": 0.2, "nitrogen": 0}, "what": "one cell of amorphous Si₀.₈Sm₀.₂O₁.₉", "formula": "Sm8O76Si32", "method": "Quenched from the melt with the learned potential PET-MAD, which also gave the vibrations, and relaxed with its cell in r²SCAN (our DFT code). The gap with vibrations is from one snapshot, so its difference from the gap at rest is noisy. A gap is at Γ. It passes over one filled level for every 20 anions, and up to as many empty ones that are spread over fewer than ten atoms. The optical permittivity is from r²SCAN in VASP.", "check_against_measurements": {"summary": "Barriers for holes were compared with 18 photoemission values from three groups, mostly of simple oxides on GaN. A change of insulator within one group's values was 0.63 eV off, against 1.03 eV for predicting no change, but among the metal oxides alone it was hardly better than predicting no change. Barriers for electrons failed the same check (1.6 eV off, no better than no change), and oxynitrides, the interface's own dipole and the other properties are unchecked.", "properties": {"barrier for holes": {"bar": "missed, with an error in a change of 0.63 eV, where 0.5 was allowed and predicting no change gives 1.03", "least_change_taken_as_resolved": "0.65 eV"}}, "failed": {"barrier for electrons": "an error in a change of 1.63 eV, against a bar of 0.50 and 1.60 for predicting no change"}}, "known_limit": "Against 12 measured cases on GaN and SiC, ten of this method's conduction edges were within about 0.8 eV, as often high as low. MgO's was about 3 eV too low, and that of an oxide of Al and Ti 1.5 eV too high. So a change in the barrier for electrons between insulators was no better than predicting none. Where our DFT code holds a lanthanide's 4f shell in the core, it uses pslibrary's PAW files with an added f projector. That projector was set by agreement with VASP, so a repeat in VASP isn't wholly independent.", "caveats": ["The learned potential treated Sm as Y. DFT has Sm with its 4f shell in the core, so the edges leave out any 4f levels.", "By our own rule, a cell is partly crystallised if its cations' strongest Bragg peak is over half a perfect crystal's. Glassy ones have 0.15 to 0.4 of it, and some lie between.", "The hybrid's gaps of these glasses can miss those of real films by about 2 eV either way. Silica's is 9.9 eV against a measured 8.9 (Afanas'ev and Stesmans, 2000), and MgO's barriers on GaN are 2.3 eV for holes and 0.1 for electrons, against a measured 1.2 and 2.8 (Supardan and colleagues, 2019)."], "quench_ps": 14.1, "partly_crystallised": false, "density_g_cm3": 3.127, "optical_permittivity_zz": 2.388, "gap_ev": {"r2scan": 5.057, "hse06": 6.14, "dielectric_dependent_pbe0": 8.563, "dielectric_dependent_pbe0_with_vibrations": 8.126}, "cations": {"Si": {"anions_around": 4.0, "median_bond_angstrom": 1.628}, "Sm": {"anions_around": 6.25, "median_bond_angstrom": 2.396}}, "largest_force_left_ev_angstrom": 0.045, "structure_from_learned_potential": {"lattice_angstrom": [[11.978, 0.0, 0.0], [0.0, 11.978, 0.0], [0.0, 0.0, 11.978]], "sites_fractional": [["O", 0.8684, 0.9461, 0.9735], ["Si", 0.5109, 0.1062, 0.5039], ["O", 0.8113, 0.7581, 0.8522], ["O", 0.7936, 0.3655, 0.865], ["Si", 0.8041, 0.327, 0.7358], ["O", 0.6623, 0.8847, 0.9411], ["Sm", 0.8474, 0.5214, 0.972], ["O", 0.9895, 0.5762, 0.5968], ["Si", 0.4785, 0.8962, 0.4017], ["O", 0.3693, 0.7095, 0.881], ["O", 0.279, 0.0482, 0.7272], ["Si", 0.5582, 0.49, 0.0845], ["O", 0.2383, 0.3498, 0.1902], ["Sm", 0.5794, 0.0302, 0.9786], ["O", 0.0422, 0.0812, 0.3358], ["O", 0.7993, 0.7517, 0.0663], ["Si", 0.1142, 0.8192, 0.7544], ["Si", 0.5672, 0.3104, 0.6426], ["O", 0.6869, 0.2702, 0.6942], ["Sm", 0.1504, 0.5231, 0.1291], ["O", 0.1008, 0.2013, 0.5788], ["O", 0.4621, 0.0912, 0.8285], ["O", 0.3939, 0.7423, 0.0957], ["O", 0.2766, 0.5684, 0.0258], ["O", 0.6896, 0.5027, 0.0476], ["Sm", 0.0405, 0.7485, 0.4836], ["O", 0.4364, 0.0262, 0.4203], ["O", 0.0017, 0.2913, 0.416], ["Si", 0.3655, 0.7577, 0.7559], ["O", 0.838, 0.1506, 0.3598], ["O", 0.8084, 0.6719, 0.6537], ["Si", 0.7983, 0.6271, 0.3795], ["O", 0.1368, 0.9261, 0.1908], ["O", 0.1246, 0.4115, 0.5722], ["O", 0.4815, 0.9514, 0.0982], ["O", 0.4068, 0.3832, 0.3317], ["O", 0.1905, 0.7759, 0.3638], ["Si", 0.7294, 0.7486, 0.1839], ["Sm", 0.2464, 0.238, 0.0379], ["O", 0.1373, 0.5369, 0.7553], ["O", 0.5986, 0.4285, 0.5763], ["Si", 0.4779, 0.8307, 0.1529], ["Si", 0.9729, 0.2783, 0.0763], ["O", 0.5935, 0.2115, 0.9174], ["Si", 0.8629, 0.0555, 0.0548], ["Si", 0.1139, 0.3034, 0.4927], ["Sm", 0.7032, 0.2974, 0.0281], ["O", 0.7567, 0.6313, 0.2489], ["O", 0.8757, 0.3722, 0.0728], ["O", 0.8382, 0.9094, 0.4757], ["O", 0.4141, 0.6682, 0.6682], ["Si", 0.7589, 0.779, 0.7267], ["O", 0.7628, 0.5194, 0.4536], ["O", 0.9095, 0.2463, 0.7019], ["Si", 0.847, 0.9839, 0.5929], ["Si", 0.1187, 0.5354, 0.62], ["O", 0.8042, 0.902, 0.6896], ["O", 0.928, 0.5641, 0.8037], ["O", 0.9782, 0.2445, 0.2081], ["O", 0.7705, 0.8478, 0.2698], ["Si", 0.7847, 0.8394, 0.9587], ["Si", 0.8812, 0.562, 0.6754], ["O", 0.9333, 0.1642, 0.0105], ["Si", 0.4095, 0.0115, 0.7288], ["Si", 0.6836, 0.4121, 0.4672], ["O", 0.4817, 0.5739, 0.4188], ["O", 0.2391, 0.7852, 0.7165], ["O", 0.1839, 0.6247, 0.5447], ["O", 0.0376, 0.5505, 0.9752], ["O", 0.6153, 0.9066, 0.416], ["O", 0.7707, 0.0924, 0.5684], ["O", 0.7518, 0.2984, 0.4841], ["O", 0.7193, 0.7246, 0.4423], ["Si", 0.5035, 0.4767, 0.3259], ["Si", 0.1788, 0.054, 0.8247], ["O", 0.7355, 0.1026, 0.0662], ["O", 0.4916, 0.5664, 0.9947], ["O", 0.2195, 0.3084, 0.4096], ["O", 0.1161, 0.9345, 0.8223], ["O", 0.036, 0.8161, 0.6461], ["Si", 0.0233, 0.977, 0.2508], ["O", 0.0846, 0.1437, 0.7833], ["Si", 0.7461, 0.1662, 0.4577], ["Si", 0.1196, 0.8005, 0.2499], ["O", 0.63, 0.7689, 0.7037], ["Si", 0.3813, 0.6459, 0.9988], ["O", 0.1046, 0.6937, 0.1758], ["Si", 0.0575, 0.5955, 0.8506], ["O", 0.6228, 0.1236, 0.4258], ["O", 0.82, 0.4435, 0.6632], ["O", 0.4397, 0.8007, 0.4881], ["O", 0.926, 0.6521, 0.3898], ["Si", 0.0118, 0.1599, 0.6727], ["O", 0.4834, 0.3123, 0.7472], ["O", 0.4257, 0.8822, 0.7608], ["Si", 0.9641, 0.1936, 0.3302], ["O", 0.0036, 0.8567, 0.3164], ["O", 0.6152, 0.4042, 0.3528], ["O", 0.4376, 0.8456, 0.2833], ["O", 0.2191, 0.0892, 0.9458], ["Sm", 0.3156, 0.6608, 0.4254], ["O", 0.6002, 0.7685, 0.1586], ["O", 0.965, 0.0406, 0.6245], ["Si", 0.4748, 0.2306, 0.8563], ["O", 0.5194, 0.5381, 0.2071], ["O", 0.5028, 0.2356, 0.5483], ["Si", 0.2735, 0.3904, 0.3131], ["O", 0.4888, 0.0385, 0.6209], ["O", 0.0883, 0.3267, 0.0317], ["O", 0.5467, 0.3567, 0.0892], ["Sm", 0.5576, 0.6768, 0.5705], ["O", 0.3758, 0.2747, 0.93], ["O", 0.2368, 0.5219, 0.3183], ["Si", 0.7375, 0.8545, 0.4005], ["O", 0.9232, 0.0132, 0.1693], ["O", 0.0737, 0.7274, 0.8475]]}, "structure_after_r2scan": {"lattice_angstrom": [[12.611, -0.244, 0.259], [-0.244, 11.612, -0.1], [0.259, -0.1, 12.041]], "sites_fractional": [["O", 0.8559, 0.9545, 0.9608], ["Si", 0.5296, 0.092, 0.5166], ["O", 0.8051, 0.7467, 0.8566], ["O", 0.8061, 0.3781, 0.8592], ["Si", 0.8176, 0.335, 0.7315], ["O", 0.6578, 0.8775, 0.9352], ["Sm", 0.8467, 0.5499, 0.9666], ["O", 0.0082, 0.5798, 0.5854], ["Si", 0.4724, 0.8816, 0.4232], ["O", 0.3641, 0.7106, 0.9203], ["O", 0.2919, 0.0491, 0.7196], ["Si", 0.5645, 0.4857, 0.0864], ["O", 0.2357, 0.3284, 0.1812], ["Sm", 0.5659, 0.0209, 0.9807], ["O", 0.0395, 0.1029, 0.3028], ["O", 0.7883, 0.7676, 0.0701], ["Si", 0.1329, 0.8255, 0.7629], ["Si", 0.59, 0.3156, 0.6452], ["O", 0.7022, 0.2823, 0.6936], ["Sm", 0.1262, 0.5171, 0.1344], ["O", 0.0797, 0.1951, 0.5514], ["O", 0.4592, 0.1026, 0.8329], ["O", 0.3894, 0.7046, 0.1345], ["O", 0.2746, 0.5325, 0.0333], ["O", 0.6839, 0.5154, 0.034], ["Sm", 0.0451, 0.759, 0.4818], ["O", 0.4519, 0.0195, 0.4318], ["O", 0.0111, 0.3127, 0.3987], ["Si", 0.3679, 0.7563, 0.7929], ["O", 0.8538, 0.1407, 0.3874], ["O", 0.8451, 0.6863, 0.6482], ["Si", 0.8051, 0.6237, 0.3705], ["O", 0.1127, 0.9309, 0.1653], ["O", 0.1334, 0.4111, 0.5653], ["O", 0.4722, 0.9238, 0.1048], ["O", 0.3975, 0.3804, 0.3114], ["O", 0.1754, 0.7853, 0.3369], ["Si", 0.721, 0.754, 0.1892], ["Sm", 0.2506, 0.3018, 0.0006], ["O", 0.1432, 0.5467, 0.7419], ["O", 0.6122, 0.4369, 0.5742], ["Si", 0.4771, 0.8068, 0.1684], ["Si", 0.9525, 0.2952, 0.0848], ["O", 0.6084, 0.2094, 0.9069], ["Si", 0.8469, 0.0591, 0.053], ["Si", 0.1131, 0.3059, 0.4783], ["Sm", 0.7143, 0.2968, 0.0254], ["O", 0.7658, 0.6384, 0.2425], ["O", 0.8741, 0.4007, 0.073], ["O", 0.8125, 0.9111, 0.4876], ["O", 0.4231, 0.6644, 0.7127], ["Si", 0.7663, 0.7661, 0.7271], ["O", 0.7702, 0.499, 0.4185], ["O", 0.916, 0.2479, 0.7018], ["Si", 0.8339, 0.9847, 0.6041], ["Si", 0.1311, 0.5428, 0.6065], ["O", 0.7953, 0.902, 0.7041], ["O", 0.9426, 0.5673, 0.7929], ["O", 0.9257, 0.2602, 0.2139], ["O", 0.7432, 0.857, 0.2831], ["Si", 0.7745, 0.842, 0.9552], ["Si", 0.9031, 0.5682, 0.6662], ["O", 0.9057, 0.1822, 0.0133], ["Si", 0.4127, 0.0129, 0.7391], ["Si", 0.6788, 0.4077, 0.4544], ["O", 0.4663, 0.5689, 0.4167], ["O", 0.2526, 0.7811, 0.7486], ["O", 0.1952, 0.6337, 0.5279], ["O", 0.0458, 0.5456, 0.9617], ["O", 0.5976, 0.8637, 0.4534], ["O", 0.7693, 0.1004, 0.5911], ["O", 0.7378, 0.2913, 0.4745], ["O", 0.7242, 0.7072, 0.445], ["Si", 0.497, 0.4701, 0.3247], ["Si", 0.1871, 0.072, 0.8077], ["O", 0.7233, 0.0917, 0.0706], ["O", 0.4828, 0.5479, 0.0063], ["O", 0.219, 0.2996, 0.4003], ["O", 0.1326, 0.9465, 0.8299], ["O", 0.0759, 0.8252, 0.6474], ["Si", 0.0099, 0.9873, 0.2316], ["O", 0.0946, 0.1458, 0.7533], ["Si", 0.7519, 0.1555, 0.4706], ["Si", 0.0975, 0.8086, 0.2353], ["O", 0.6495, 0.7299, 0.6996], ["Si", 0.3766, 0.6213, 0.0203], ["O", 0.075, 0.6948, 0.166], ["Si", 0.0636, 0.598, 0.8412], ["O", 0.6416, 0.088, 0.4401], ["O", 0.8382, 0.4483, 0.6505], ["O", 0.4091, 0.7938, 0.5054], ["O", 0.9253, 0.6548, 0.388], ["Si", 0.0082, 0.1576, 0.6609], ["O", 0.5066, 0.3216, 0.7487], ["O", 0.427, 0.8878, 0.7939], ["Si", 0.9578, 0.2063, 0.3281], ["O", 0.993, 0.8705, 0.3098], ["O", 0.5938, 0.3925, 0.3609], ["O", 0.4428, 0.827, 0.3018], ["O", 0.2221, 0.1381, 0.9164], ["Sm", 0.3113, 0.6705, 0.3818], ["O", 0.5968, 0.757, 0.1648], ["O", 0.9533, 0.0331, 0.6236], ["Si", 0.4957, 0.2411, 0.8592], ["O", 0.5336, 0.5362, 0.2118], ["O", 0.5325, 0.2267, 0.556], ["Si", 0.2706, 0.3784, 0.2982], ["O", 0.4975, 0.024, 0.6321], ["O", 0.0712, 0.3346, 0.0551], ["O", 0.5635, 0.3486, 0.0991], ["Sm", 0.5351, 0.6674, 0.5773], ["O", 0.4129, 0.2968, 0.9414], ["O", 0.2288, 0.5109, 0.3034], ["Si", 0.7215, 0.8435, 0.4162], ["O", 0.9091, 0.0138, 0.1591], ["O", 0.0731, 0.7352, 0.8497]]}, "run_times": ["r²SCAN and HSE06 on the channel's crystal in our DFT code (4 atoms): 11 s on 16 vCPUs (Intel Xeon).", "melt, quench and vibrations of the glass with PET-MAD, 6 runs (116 atoms): 2,537 to 2,732 s each on 4 vCPUs (AMD EPYC).", "r²SCAN relaxation of the glass in our DFT code, 6 runs (116 atoms): 136 to 487 s each on 16 vCPUs (AMD EPYC, Intel Xeon).", "levels of the glass in our DFT code, once with HSE06 and twice with dielectric-dependent PBE0, 6 runs (116 atoms): 236 to 790 s each on 16 vCPUs (AMD EPYC, Intel Xeon).", "melt and quench of the insulator on the channel with PET-MAD, 10 runs (293 atoms): 911 to 1,542 s each on 16 vCPUs (AMD EPYC, Intel Xeon).", "r²SCAN relaxation of the stack in our DFT code, 10 runs (383 atoms): 429 to 1,152 s each on 16 vCPUs (AMD EPYC, Intel Xeon)."]}